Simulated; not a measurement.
{"material": "amorphous W₆₂B₃₈", "nominal_atomic_percent": {"B": 38.0, "W": 62.0}, "how_its_cells_were_made": "The learned potential PET-MAD-S 1.6 cooled 6 melts of about 100 atoms (starting temperature 4500 K) at 120 K/ps, with its pressure corrected to DFT's, to 45% of their starting temperature, and then to 300 K in a few ps. VASP, in r²SCAN at one k-point, without spin, then relaxed each glass's atoms and volume at 0 K. So fast a quench leaves more disorder than a real glass has, and the composition may really crystallise or unmix.", "cell": "Number 1 of 6. One cell's values scatter about the glass's.", "atoms_in_the_cell": {"B": 38, "W": 62}, "structure": {"method": "A learned potential's quench, relaxed in r²SCAN by VASP.", "cubic_cell_side_angstrom": 10.724, "positions_angstrom": {"B": [[9.77, 5.38, 3.96], [8.36, 10.24, 7.44], [2.68, 0.54, 1.0], [8.16, 5.86, 6.68], [9.41, 0.47, 6.35], [6.12, 7.87, 9.33], [5.44, 2.05, 6.29], [2.0, 10.02, 5.11], [1.07, 8.0, 3.85], [9.54, 9.35, 6.33], [7.93, 7.98, 2.03], [8.42, 8.32, 3.69], [4.65, 6.2, 5.19], [1.72, 3.47, 2.87], [5.05, 3.14, 1.85], [9.97, 0.98, 2.69], [0.96, 8.72, 2.23], [0.57, 9.75, 9.83], [7.98, 1.49, 9.77], [4.37, 0.03, 1.3], [5.35, 8.94, 7.91], [6.54, 6.49, 10.62], [5.7, 5.16, 4.22], [3.05, 4.05, 7.01], [4.44, 5.81, 1.81], [9.95, 2.05, 6.97], [10.24, 5.86, 10.53], [9.63, 9.69, 10.57], [1.0, 9.93, 8.1], [7.44, 3.0, 10.45], [3.11, 6.39, 8.74], [2.45, 3.04, 9.7], [0.11, 2.39, 5.46], [7.54, 4.19, 7.02], [8.81, 5.04, 2.53], [6.71, 8.62, 3.31], [6.14, 0.84, 5.12], [10.42, 4.03, 10.24]], "W": [[5.31, 4.31, 6.37], [2.24, 6.82, 2.12], [4.13, 2.03, 10.61], [7.26, 3.45, 2.13], [0.38, 7.8, 0.18], [6.05, 8.84, 0.9], [0.9, 8.38, 6.38], [7.8, 9.94, 5.1], [0.22, 4.91, 1.68], [9.87, 8.72, 8.44], [7.43, 8.08, 7.41], [2.11, 8.19, 8.94], [7.81, 2.12, 6.17], [10.02, 4.31, 6.14], [9.86, 6.1, 8.4], [2.88, 9.01, 0.59], [5.27, 9.17, 5.41], [5.52, 2.8, 4.1], [1.24, 2.43, 0.8], [6.1, 0.17, 7.32], [10.1, 3.15, 3.49], [1.12, 5.81, 4.49], [7.81, 4.53, 4.63], [6.74, 6.23, 2.15], [4.29, 6.87, 10.54], [8.49, 10.04, 1.94], [8.43, 7.64, 10.64], [1.63, 5.74, 7.18], [8.88, 3.3, 8.65], [2.06, 0.63, 9.42], [7.52, 10.0, 9.59], [3.01, 7.61, 5.03], [4.63, 7.74, 2.95], [3.24, 9.82, 7.18], [1.56, 5.4, 9.94], [9.96, 0.72, 8.94], [1.04, 0.74, 6.55], [6.17, 2.66, 8.54], [9.44, 7.2, 5.4], [9.29, 2.21, 0.8], [3.8, 0.78, 5.22], [7.9, 1.42, 3.52], [3.1, 4.29, 1.04], [6.74, 6.99, 5.03], [0.47, 10.6, 1.18], [9.96, 7.23, 2.64], [4.63, 6.96, 7.36], [5.65, 10.6, 3.13], [5.71, 4.39, 0.17], [3.46, 1.91, 2.66], [10.41, 9.77, 4.11], [2.2, 3.31, 5.27], [8.39, 4.96, 0.16], [6.46, 1.17, 0.76], [0.91, 3.24, 8.17], [3.99, 4.46, 8.87], [3.59, 1.98, 7.64], [1.2, 1.23, 3.83], [4.59, 10.27, 9.63], [2.84, 9.79, 3.07], [3.59, 4.9, 3.7], [6.8, 5.63, 8.54]]}}, "density": {"method": "The volume that VASP's r²SCAN gave after the learned potential's quench.", "known_error": "Against 31 measured amorphous metals it was 3% high on average, and its root-mean-square error in a change was 9%.", "g_per_cm3": 15.9}, "resistivity": {"method": "Calculated by the Kubo–Greenwood formula, in r²SCAN without spin, by our plane-wave PAW DFT code, at 500 eV on a shifted 3×3×3 mesh. The formula's delta function is broadened to a half-width of 0.1 eV at 1/e of its height. The conductivity is averaged over the axes. The structure is VASP's relaxed one, with no thermal motion, so the temperature enters only by the Fermi function. Spin–orbit coupling, localisation beyond the cell, and a real sample's impurities, voids and surfaces are left out.", "known_error": "It narrowly missed our bar on 93 measured amorphous metals with under 40% of Mn, Fe and Co. It was about 10% low on average, and the root-mean-square error of the logarithm was 26% (32% among films), against 53% for one constant. By a split made afterwards, the 71 that are based on transition metals give 21% against 28%, with 83% of clearly different pairs in the right order, where our bar is 85%. All ten that measure over 300 µΩ cm came out at 0.4 to 0.7 of that. Only one of the 93 held nitrogen, and none was a boride or phosphide of an early transition metal.", "cautions": ["Some of these results are doubtful; see the notes after them."], "at_300_k_microohm_cm": 167.0, "at_other_broadenings_microohm_cm": {"0.05 eV": 213.0, "0.2 eV": 158.0, "0.4 eV": 153.0}, "notes_on_the_results": {"cautions": ["In this cell, the program found no broadening at which the conductivity is level at 300 K.", "Halving or doubling the broadening changes it by over a fifth, so it isn't converged.", "Among the checked alloys that were calculated at 100 to 200 µΩ cm, one constant did as well as this method (22%), so a small difference from another such alloy may not be real."]}}, "density_of_states": {"method": "Our sums over the same levels, in r²SCAN without spin, by our plane-wave PAW DFT code, each broadened by exp(−x²/s²) with s = 0.15 eV, and counting both spins.", "known_error": "It wasn't checked against measurements. A measured Sommerfeld coefficient is larger than the bare one, by the electrons' coupling to vibrations and spins.", "at_the_fermi_level_per_ev_and_atom": 0.4}, "run_times": ["r²SCAN ground state and Kubo–Greenwood sums in our DFT code (100 atoms): 117 s on 16 vCPUs (AMD EPYC)."]}